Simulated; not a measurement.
{"formula": "LiAc3Cr2O9", "space_group": "C2", "property": "band gap and magnetic moments under pressure", "method": {"name": "r²SCAN+U (U = 1 eV on Cr), from cells of slightly less and more volume with the shape and atoms relaxed, at 0 K", "program": "dft", "known_error": "In our tests of r²SCAN on nine mostly stiff crystals without moments, the gap's dE/d ln V was on average 1.0 eV from the measured one and its dE/dP 7 meV per GPa, though a soft crystal's error per GPa can be many times that, and those tests say nothing of a magnet's slopes."}, "notes": ["The slopes leave out spin–orbit coupling, which can change them.", "The remaining notes are on the crystal's structure and ground state.", "r²SCAN+U can choose the wrong magnetic order, or give one to a crystal that really has none.", "With a U, an order of the d orbitals can distort a crystal far more than it really does."], "caution": "Some of these results are doubtful; see the notes after them.", "values": {"gap_slope_with_pressure_meV_per_GPa": -4.5, "gap_slope_with_log_volume_eV": 0.72, "least_direct_gap_slope_with_log_volume_eV": 0.64, "log_moment_slope_with_log_volume": 0.3, "hydrostatic_bulk_modulus_GPa": 161}, "structure": {"cell": {"a": 9.53, "b": 5.569, "c": 6.799, "beta": 90.92}, "sites": [["Li", "2a", 0, 0, 0], ["Cr", "4c", 0.1685, 0.5007, 0.6728], ["Ac", "2b", 0, 0.9976, 0.5], ["Ac", "4c", 0.1656, 0.5054, 0.1595], ["O", "2b", 0, 0.4964, 0.5], ["O", "4c", 0.0869, 0.27, 0.8243], ["O", "4c", 0.0885, 0.748, 0.826], ["O", "4c", 0.172, 0.012, 0.1794], ["O", "4c", 0.2453, 0.7381, 0.4917]], "relaxed_in": "r²SCAN+U (U = 1 eV on Cr)", "starting_structure": "a calculated one from the Alexandria database"}, "ground_state": {"method": "r²SCAN+U", "program": "dft", "energy_above_hull_meV_per_atom": 0, "band_gap_eV": 0.97, "band_gap_with_spin_orbit_eV": 0.94, "magnetic_order": "antiferromagnetic"}, "notes_on_the_results": {"notes": ["With 2% less and more volume (steps of 0.02 in ln V), and the shape and atoms relaxed, in the same magnetic order, the pressure changes by +3.38 and −3.07 GPa, which is a bulk modulus of 161 GPa. Each 1% of volume changes a by 0.33%, b by 0.34% and c by 0.33%, and the angles too.", "The r²SCAN+U gap changes by −14 meV when squeezed and by +15 meV when stretched, so dE/d ln V is 0.72 eV and dE/dP is −4.5 meV per GPa.", "The least direct gap changes by −12 meV when squeezed and by +13 meV when stretched, so its dE/d ln V is 0.64 eV and its dE/dP is −3.9 meV per GPa.", "The integral of the spin density's size, which is 0.30 μB per atom, changes by −0.58% when squeezed and by +0.60% when stretched, so d ln m/d ln V is 0.30.", "A slope of under 1 eV in the volume is within the method's error, so even its sign is unsure.", "The remaining notes are on the crystal's structure and ground state.", "The crystal's relaxation began in space group P-3m1 with 15 atoms in the primitive cell, and didn't keep that symmetry.", "In our tests on oxides of tetravalent or pentavalent Cr, so narrow a gap in r²SCAN with a U was typically a quarter of HSE06's. So it may be several times too narrow, though the only one that we could set against measurement was too wide."]}, "run_times": {"this_property": ["r²SCAN+U relaxation in a fixed cell, 9 runs (30 atoms, 120 k-points, spin-polarised): from 4.7 min (1 step) to 71 min (15 steps) on 16 vCPUs (Intel Xeon), summing to 4.5 h.", "r²SCAN+U single point with band energies, 3 runs (30 atoms, 120 k-points, spin-polarised): from 4.0 min to 5.5 min (both of those: bands at 39 k-points) on 16 vCPUs (Intel Xeon), summing to 15 min.", "Together these used 76 vCPU-hours."]}}